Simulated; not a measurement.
{"step": "Ge–H → bare Ge + H on a nearby anion", "site": "a dangling bond on Ge, backed by three O", "place": "3.7 Å into the amorphous GeO₂ from interface 2, Ge(001) under GeO₂", "stack": "GeO₂ on Ge(001)", "series": ["the step X–H → bare X + H on a nearby anion (X is the site's own atom), at the dangling bonds in a stack of GeO₂ on Ge(001)"], "model": "The clean cell has 193 atoms and is 11.4 × 11.4 Å in the plane. It repeats 18 Å of Ge and 11 Å of amorphous GeO₂, with no vacuum. In the plane the Ge has r²SCAN's lattice constant (a = 5.677 Å). The film is one small, fully bonded network of about 3.6 g/cm³, which stands in for the glass. The channel's atoms with one, two and three bonds to O number 4, 4 and 0 at interface 1, and 1, 4 and 3 at interface 2. The cell is one of 48 networks that were annealed by switching bonds under a model of springs, with six H atoms on chosen sorts of site. The learned potential PET-MAD relaxed the lowest, and r²SCAN chose among eight for a low energy, a clean gap, a small field in the channel and a usual density. The cell was aged until 47 anneals and pushes with PET-MAD proposed nothing that r²SCAN put 0.01 eV lower. r²SCAN then relaxed its atoms and its period. A real interface has many local structures, and this is only one.", "method": "Plane-wave PAW DFT in our DFT code, with waves that fade out about a cutoff of 510 eV and end at 561, the one k-point (¼, ¼, ¼) and 0.01 eV of Gaussian smearing. A model of springs sketched routes for this step, with its possible partners and the sides from which they meet. A learned potential followed those, and proposed 4 routes. The meta-GGA r²SCAN took a single point at each one's top, and relaxed the ends of the lowest 1, with all atoms free in a fixed lattice. It ran a climbing-image nudged elastic band of five inner images on 1 of them. The screened hybrid HSE06 then relaxed that route's ends and band again. The values in the double range-separated hybrid HISS are single points on HSE06's structures. The values in the GGA RPBE are single points on r²SCAN's structures. The periodic images of each stage's fitted dipole are removed by this study's own model of layered dielectrics. Every functional's start, top and end were solved with a search for lower electronic states. This is one step at one site of one model, and another mechanism can be lower. The energies have no vibrations, tunnelling or temperature.", "known_errors": "Against 10 measured activation energies of H₂'s reaction with dangling bonds and of the H's loss, with zero-point terms, HSE06 was 0.35 eV off on average (16% of their size). That missed our marks, but beat predicting no change between like cases. The others' mean misses were: HISS 0.36 eV (17%), r²SCAN 0.39 eV (18%). At the Si and Ge of a channel, its barriers counted from H₂ in the gas were on average 0.33 eV too low (21%), and its energies to free an H atom 0.48 eV too high (18%). Some of the measured barriers count from H₂ dissolved in the oxide, which could move that first error by 0.1 eV (6%) either way. Those are all in Si, SiGe, SiC or SiO₂, and no other material's, passivant's or step's energy was checked. In 162 cases drawn at random, a wider search from another seed found a top over 0.1 eV lower in r²SCAN for 11, by up to 1.05 eV (65% of its barrier). In 124 cases, VASP's r²SCAN barrier on the same structures differed by 0.01 eV on average (0.9%).", "conventions": "The reaction energy is the end's less the start's. Each is this route's own local minimum, with the reactants or the products side by side, and their lowest form can lie well under it. Atoms keep their numbers in the clean stack, but for added ones and the site's own H, which follow those, and z runs across the layers. Each near atom is given in one periodic image, so a bond may cross the cell's edge. An IAO charge is an atom's charge in our DFT code's intrinsic atomic orbitals.", "bonds_in_HSE06": {"broken": ["Ge103–H194"], "formed": ["O149–H194"]}, "barrier_eV": {"HSE06": 1.13, "HISS": 1.38, "r²SCAN": 1.05, "RPBE": 0.78}, "reverse_barrier_eV": {"HSE06": 0.06, "HISS": 0.09, "r²SCAN": 0.05, "RPBE": 0.02}, "reaction_energy_eV": {"HSE06": 1.07, "HISS": 1.29, "r²SCAN": 1.0, "RPBE": 0.76}, "agreement_of_the_functionals": {"spread_of_the_barrier": "0.60 eV, or 53% of HSE06's barrier", "all_give_the_reaction_energy_one_sign": true}, "paths": {"HSE06": {"distance_along_it_angstrom": [0.0, 0.22, 0.53, 1.08, 1.67, 2.24, 2.77], "uncorrected_energy_eV": [0.0, 0.01, 0.0, 0.07, 0.36, 1.13, 1.08], "lengths_angstrom": {"Ge103–H194": [1.52, 1.51, 1.52, 1.52, 1.55, 2.0, 2.36], "O149–H194": [2.45, 2.44, 2.42, 2.22, 1.86, 1.18, 1.02]}}, "r²SCAN": {"distance_along_it_angstrom": [0.0, 0.51, 0.91, 1.42, 1.95, 2.2, 2.51], "uncorrected_energy_eV": [0.0, 0.03, 0.1, 0.42, 1.05, 1.02, 1.01], "lengths_angstrom": {"Ge103–H194": [1.51, 1.52, 1.52, 1.58, 2.0, 2.22, 2.35], "O149–H194": [2.45, 2.32, 2.16, 1.79, 1.18, 1.06, 1.03]}}}, "hydrogen's_vibrations_in_r²SCAN": {"moving_atoms_with_all_others_held": ["H194"], "harmonic_modes_per_cm": {"start": [679, 706, 2192], "top": ["556i", 913, 1196], "end": [715, 1172, 2392]}, "zero_point_energy_to_add_eV": {"barrier": {"H": -0.091, "D": -0.064}, "reverse_barrier": {"H": -0.134, "D": -0.095}, "reaction_energy": {"H": 0.044, "D": 0.031}}}, "rates": {"about": "Estimates as (kT/h) exp(−barrier/kT), with any zero-point term above, and with no entropy or tunnelling. They are for atoms that already lie as at that end, so the supply of a reactant isn't in them. A barrier under 0.15 eV has none, nor has a path with no top between its ends, or an end that is held or that lies over a dip. The isotope ratio is from the harmonic partition functions of the modes above. An error of 0.1 eV is a factor of 18 at 125 °C, and of 6 at 400 °C.", "forward at 125 °C": {"log10_per_second": {"HSE06": -0.2, "HISS": -3.4, "r²SCAN": 0.8, "RPBE": 4.2}, "spread_in_decades": 7.6, "rate_over_that_with_D_for_every_moving_H": 2.4}, "forward at 400 °C": {"log10_per_second": {"HSE06": 5.4, "HISS": 3.5, "r²SCAN": 6.0, "RPBE": 8.0}, "spread_in_decades": 4.5, "rate_over_that_with_D_for_every_moving_H": 1.8}}, "electrons_in_HSE06": {"gap of Ge, eV": 0.67, "start": {"iao_charges": {"H194": -0.09, "Ge103": 1.39, "O149": -0.83}}, "top": {"iao_charges": {"H194": 0.22, "Ge103": 0.99, "O149": -0.73}, "localised orbitals over the valence edge of Ge": [{"eV": -1.39, "spin": "both", "filling": 1.0, "largest_shares": {"Ge103": 0.1, "H194": 0.08, "O152": 0.05, "O177": 0.04}}]}, "end": {"iao_charges": {"H194": 0.34, "Ge103": 0.85, "O149": -0.72}, "localised orbitals over the valence edge of Ge": [{"eV": -0.9, "spin": "both", "filling": 1.0, "largest_shares": {"Ge103": 0.22, "H194": 0.1, "O152": 0.08, "O177": 0.08}}]}}, "ends_in_HSE06": {"start": [{"atom": "H194", "bonds_angstrom": {"Ge103": 1.515}}, {"atom": "Ge103", "bonds_angstrom": {"H194": 1.515, "O177": 1.733, "O152": 1.749, "O142": 1.769}, "bond_angles_degrees": [101.4, 104.7, 108.4, 113.5, 113.8, 114.0]}, {"atom": "O149", "bonds_angstrom": {"Ge116": 1.754, "Ge100": 1.759}, "bond_angles_degrees": [125.0]}], "end": [{"atom": "H194", "bonds_angstrom": {"O149": 1.024}}, {"atom": "Ge103", "bonds_angstrom": {"O177": 1.823, "O152": 1.838, "O142": 1.865}, "bond_angles_degrees": [91.0, 92.4, 97.6]}, {"atom": "O149", "bonds_angstrom": {"H194": 1.024, "Ge100": 1.868, "Ge116": 1.88}, "bond_angles_degrees": [115.4, 117.8, 124.4]}]}, "near_atoms_in_HSE06_angstrom": {"start": {"H194": [-0.47, -0.9, -0.38], "O149": [0.36, 1.13, 0.7], "Ge103": [-0.46, -2.17, -1.21], "Ge100": [-0.66, 1.34, 2.12], "Ge116": [1.22, 2.42, -0.12], "O160": [-1.39, -0.23, 2.45], "O140": [2.32, 1.65, -1.2], "O152": [0.11, -1.93, -2.84], "O177": [0.45, -3.46, -0.49], "O176": [-1.9, 2.45, 1.58], "O142": [-2.07, -2.85, -1.49], "O153": [0.03, 3.36, -0.99], "Ge114": [1.26, -0.81, -3.46], "O189": [2.67, -0.89, -2.43], "O157": [-3.03, -0.34, -2.36], "O159": [-3.59, -1.22, 0.19], "O168": [2.18, 3.24, 1.1], "Ge108": [-3.43, -1.77, -1.46], "Ge130": [1.52, -3.78, 0.81], "Ge6": [0.66, 2.1, 4.01], "H101": [1.63, 3.16, 3.5]}, "top, those over 0.1 Å from the start": {"H194": [0.0, 0.0, 0.0], "O149": [0.24, 1.0, 0.58], "Ge103": [-0.35, -1.73, -0.94], "O140": [2.32, 1.54, -1.18], "O152": [0.04, -1.75, -2.71], "O177": [0.49, -3.24, -0.43], "O142": [-1.95, -2.59, -1.21], "O189": [2.7, -0.91, -2.53], "O157": [-3.11, -0.21, -2.29], "O159": [-3.72, -1.11, 0.28], "O168": [2.08, 3.18, 1.08], "Ge108": [-3.39, -1.65, -1.36]}, "end, those over 0.1 Å from the start": {"H194": [0.07, 0.25, 0.12], "Ge103": [-0.37, -1.81, -0.97], "Ge100": [-0.72, 1.34, 2.21], "Ge116": [1.25, 2.45, -0.21], "O140": [2.28, 1.51, -1.2], "O152": [0.06, -1.86, -2.76], "O177": [0.47, -3.34, -0.47], "O142": [-1.97, -2.69, -1.3], "O189": [2.71, -0.91, -2.54], "O157": [-3.09, -0.26, -2.31], "O159": [-3.69, -1.14, 0.24], "Ge108": [-3.38, -1.71, -1.39]}}, "run_times": ["r²SCAN relaxation in our DFT code (193 atoms): 119 s on 16 vCPUs (AMD EPYC).", "r²SCAN single point with a search for lower states in our DFT code, 4 runs (193 atoms): 159 to 609 s each on 16 vCPUs (AMD EPYC, Intel Xeon).", "sketches of the reaction's routes from a model of springs: 5 s on 2 vCPUs (Intel Xeon).", "searches for saddles and their ends with a learned potential, and not DFT (193 atoms): 22 s on one shared H100.", "r²SCAN single point in our DFT code, 4 runs (193 atoms): 77 to 101 s each on 16 vCPUs (Intel Xeon 6975P-C).", "r²SCAN relaxation of a reaction's end in our DFT code, 2 runs (193 atoms): 132 to 209 s each on 16 vCPUs (AMD EPYC).", "r²SCAN elastic band in our DFT code (193 atoms): 565 s on 32 vCPUs (Intel Xeon).", "HSE06 relaxation in our DFT code (193 atoms): 317 s on 32 vCPUs (AMD EPYC).", "HSE06 single point with a search for lower states in our DFT code (193 atoms): 48 s on one H200.", "HSE06 relaxation of a reaction's end in our DFT code, 2 runs (193 atoms): 240 to 335 s each on 32 vCPUs (AMD EPYC 9755, Intel Xeon).", "HSE06 elastic band in our DFT code (193 atoms): 4,248 s on 32 vCPUs (AMD EPYC 9755).", "HSE06 single point with a search for lower states in our DFT code, 3 runs (193 atoms): 43 s each on one H100.", "HISS single point with a search for lower states in our DFT code, 3 runs (193 atoms): 57 to 59 s each on one H100.", "HISS single point with a search for lower states in our DFT code (193 atoms): 60 s on one H200.", "RPBE single point with a search for lower states in our DFT code, 4 runs (193 atoms): 150 to 430 s each on 16 vCPUs (AMD EPYC, Intel Xeon).", "r²SCAN displacements of hydrogen in our DFT code, 3 runs (193 atoms): 275 to 1,387 s each on 16 vCPUs (AMD EPYC, Intel Xeon)."]}